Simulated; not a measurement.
{"formula": "Na3FeIn2O6", "space_group": "C2/m", "property": "magnetic ordering temperature, exchange couplings and magnons", "method": {"name": "r²SCAN+U (U = 2.5 eV on Fe) fit to collinear orders' energies, with a classical Monte Carlo", "program": "The DFT code and UppASD 6.0.2", "known_error": "On oxides and fluorides with a U it was mostly too low, and came within a quarter of the measured ordering temperature for 7 of 9 in our first test but only 1 of 11 in a second, where it gave 0.1 to 2 times the measured one, and it was far too high for a ferromagnetic iodide."}, "notes": ["These values belong to the calculated collinear order, which may well not be the real one, and another order would have others.", "The couplings are from the energies of collinear orders, with the relaxed crystal held. 10 runs were made, in cells of up to 24 atoms. The k-meshes have 40 to 48 points.", "They are fitted to E = −Σ J e·e over pairs of unit vectors, so a positive J favours parallel spins. There are 5 couplings, out to 7.3 Å, which take in those of longer bonds. They have as many terms as there are energies, so nothing tests the fit.", "The model leaves out anisotropy, which can hold a collinear order against a small gain.", "The Curie–Weiss temperature is much rougher than an ordering temperature, and can have the wrong sign where couplings compete.", "A coupling's neighbours are the number of such pairs that an atom of its first site has, on average.", "With the same couplings, quantum spins S would have mean-field and Curie–Weiss temperatures (S + 1)/S times as large as these classical ones.", "With a U the couplings and magnons may still be too strong. Classical spins order too low, which can hide that in the temperature.", "The remaining notes are on the crystal's structure and ground state.", "In our tests on oxides, the gap in r²SCAN with a U missed measured ones by 0.5 eV on average, and was about as often too wide as too narrow.", "r²SCAN+U can choose the wrong magnetic order, or give one to a crystal that really has none."], "caution": "Some of these results are doubtful; see the notes after them.", "values": {"neel_temperature_K": null, "mean_field_temperature_K": null, "curie_weiss_temperature_K": -11, "model_keeps_the_order": false, "magnon_bandwidth_meV": null, "mean_spins_with_what_they_induce_μB": {"Fe": 5.0}, "chief_couplings": [{"pair": "Fe–Fe", "distance_Å": 5.5, "neighbours": 2, "spins": "opposed", "J_meV": -0.38}, {"pair": "Fe–Fe", "distance_Å": 5.5, "neighbours": 4, "spins": "half opposed", "J_meV": -0.35}, {"pair": "Fe–Fe", "distance_Å": 5.71, "neighbours": 2, "spins": "parallel", "J_meV": 0.0}, {"pair": "Fe–Fe", "distance_Å": 6.53, "neighbours": 2, "spins": "opposed", "J_meV": -0.21}, {"pair": "Fe–Fe", "distance_Å": 7.27, "neighbours": 4, "spins": "half opposed", "J_meV": -0.05}]}, "structure": {"cell": {"a": 5.499, "b": 9.527, "c": 5.71, "beta": 108.72}, "sites": [["Na", "2a", 0, 0, 0], ["Na", "4g", 0, 0.3357, 0], ["Fe", "2d", 0, 0.5, 0.5], ["In", "4h", 0, 0.1668, 0.5], ["O", "4i", 0.2516, 0, 0.7082], ["O", "8j", 0.2292, 0.3408, 0.7106]], "relaxed_in": "r²SCAN+U (U = 2.5 eV on Fe)", "starting_structure": "a calculated one from the Alexandria database"}, "ground_state": {"method": "r²SCAN+U", "program": "dft", "energy_above_hull_meV_per_atom": 18, "magnetic_order": "antiferromagnetic"}, "notes_on_the_results": {"notes": ["All of one atom's couplings add up to: Fe +1.17 meV. In such a sum each counts as positive where it favours this order. In the model, parallel spins lie 2.0 meV per spin above this order, with the structure held.", "Cooled in UppASD, the model ends in a spiral or canted state, 0.14 meV per spin below this order. That gain is 19.7% of the cooled state's energy. In that state the Fe–Fe pairs at 5.50 Å that are parallel in this order have a mean cosine of −0.38, and the Fe–Fe pairs at 5.50 Å that are opposed in this order have a mean cosine of −0.54.", "In a classical Monte Carlo (UppASD) the cooled state orders at 3.1 K, against 5.6 K in mean field. Since that state isn't the collinear order that was calculated, neither of its temperatures is given as a value."]}, "run_times": {"this_property": ["r²SCAN+U single point, 10 runs (24 atoms, spin-polarised): from 5 s (40 k-points) to 30 s (48 k-points) on 16 vCPUs, summing to 2.2 min.", "UppASD, classical Heisenberg Monte Carlo temperature scan with the model's ground state (2 spins and 14 couplings per cell, supercells of some thousands of spins): 50 s on 16 vCPUs (Intel Xeon).", "Together these used 49 vCPU-minutes."]}}